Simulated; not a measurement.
{"formula": "Sc2Ir5GaSi2", "space_group": "P4/mbm", "property": "Bader charges", "method": {"name": "r²SCAN, with Bader's analysis of the density", "program": "our DFT code", "known_error": "In our tests on over 100 crystals, our DFT code's and VASP's mean charges of an element differed by 0.01 e in the median, and by about 0.3 e at most, in perchlorates, where our DFT code's match a calculation with all the electrons."}, "notes": ["Sites are numbered by element in the order of the structure's list, and are given only where an element's atoms differ by 0.05 e or more.", "A Bader charge is not an oxidation state: in a salt it's usually smaller, and in an alloy it also counts how the atoms share the space.", "Our own script averages the atoms' charges, and gives any maximum of the density on a bond between two like atoms of a non-metal or metalloid to those atoms.", "Electrons between the atoms, as in an electride, count as an atom's unless the density has a maximum there.", "The values leave out spin–orbit coupling."], "values": {"mean_charges_e": {"Sc": 1.72, "Ir": -1.36, "Ga": 0.64, "Si": 1.36}, "charges_of_unlike_sites_e": {"Ir1": -1.59, "Ir2": -1.3}, "mean_basin_volumes_Å3": {"Sc": 9.9, "Ir": 20.7, "Ga": 11.8, "Si": 7.9}}, "structure": {"cell": {"a": 9.368, "c": 3.441}, "sites": [["Sc", "4g", 0.1732, 0.6732, 0], ["Ir", "2c", 0, 0.5, 0.5], ["Ir", "8j", 0.0699, 0.2072, 0.5], ["Ga", "2a", 0, 0, 0], ["Si", "4g", 0.3733, 0.8733, 0]], "relaxed_in": "r²SCAN", "starting_structure": "a calculated one from the Alexandria database"}, "ground_state": {"method": "r²SCAN", "program": "our DFT code", "energy_above_hull_meV_per_atom": 17, "magnetic_order": "none"}, "run_times": {"this_property": ["Our DFT code, r²SCAN single point with Bader charges (20 atoms, 288 k-points): 45 s on 16 vCPUs (Intel Xeon)."]}}